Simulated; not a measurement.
{"formula": "Cs5AtCl4", "space_group": "I4/m", "property": "refractive index and optical absorption", "method": {"name": "r²SCAN with spin–orbit coupling, by independent particles, with the shift that would give HSE06's gap without the coupling, and without excitons, local fields or phonons", "program": "dft", "known_error": "In our tests it missed 15 measured gaps of compounds of Tl, Pb or Bi by 0.4 eV on average, mostly too low, and eight refractive indices were 4% too high."}, "notes": ["Each transition is smeared by 0.1 eV, which limits how well an onset is placed.", "The onsets rest on HSE06's gap, which is too narrow in such halides, and leave out excitons, which lower a real edge and so take back part of that error. In our tests on five, that gap lay from 1.5 eV under the measured edge of absorption to 0.3 above it.", "The remaining notes are on the crystal's structure and ground state.", "Nearly all the compounds of At from which the hull is built are copies of like elements' compounds, so a missing competing phase is likelier than usual.", "Spin–orbit coupling, left out unless a result names it, is strong in At. In our r²SCAN tests it raised four astatides' formation energies by 0.2 eV per At atom, lowered KAtF₄'s by as much, and narrowed the astatides' gaps by up to 0.9 eV.", "The gap in r²SCAN+rVV10 is typically 20 to 30% too narrow, by our tests.", "With spin–orbit coupling a gap in r²SCAN+rVV10 is usually too narrow, so it needn't be nearer the real one than the gap without."], "values": {"refractive_index_at_long_wavelengths": 1.64, "electronic_permittivity": 2.68, "refractive_index_at_589_nm": 1.67, "birefringence_at_long_wavelengths": 0.002, "birefringence_at_589_nm": 0.002, "abbe_number": 31, "onset_of_direct_absorption_at_1_per_μm_eV": 4.32, "onset_above_band_gap_eV": 0.23, "onset_of_direct_absorption_at_10_per_μm_eV": 5.29, "direct_absorption_at_589_nm_per_μm": 0, "efficiency_of_an_ideal_solar_cell_0.5_μm_thick_by_direct_absorption_percent": 0.0}, "structure": {"cell": {"a": 11.214, "c": 7.201}, "sites": [["Cs", "2a", 0, 0, 0], ["Cs", "8h", 0.1787, 0.3899, 0], ["At", "2b", 0, 0, 0.5], ["Cl", "8h", 0.1097, 0.6988, 0]], "relaxed_in": "r²SCAN+rVV10", "starting_structure": "a guess, made by putting other elements into another crystal's structure, with its cell estimated from like compounds, by learned potentials and a fit to DFT's volumes"}, "ground_state": {"method": "r²SCAN+rVV10", "program": "dft", "energy_above_hull_meV_per_atom": 67, "magnetic_order": "none"}, "notes_on_the_results": {"notes": ["Every transition is moved up by 0.44 eV, which without the coupling would make the least direct gap 4.70 eV, as in HSE06. The coupling narrows r²SCAN's least direct gap by 0.60 eV, to 3.66 eV, which the shift makes 4.10 eV. It narrows r²SCAN's band gap by 0.60 eV, and the same change turns the 4.69 eV in HSE06 into 4.09 eV.", "Some polarisation reaches 1 per μm at 4.20 eV, and at 4.36 eV all of them do, a spread of 0.16 eV. By axis, it is first reached at 4.36 eV across c and 4.20 eV along c.", "Up to 11 eV, the mean ε₂, smoothed by 0.1 eV, has peaks of 3.2 at 8.0 eV and 2.6 at 9.4 eV.", "Without the coupling, by the same functional and shift, absorption would reach 1 per μm at 4.99 eV, which is 0.30 eV above its band gap of 4.69 eV; the spread between polarisations would be 0.27 eV; the index at 589 nm would be 1.66; the Abbe number would be 34.7; a film's efficiency would be 0.0%."]}, "run_times": {"this_property": ["r²SCAN single point, 2 runs (10 atoms): 10 s (24 k-points) and 23 s (96 k-points) on 4 vCPUs (Intel Xeon).", "r²SCAN single point with band energies, 2 runs (10 atoms, 24 k-points): 14 s (bands at 6 k-points) and 28 s (bands at 37 k-points) on 4 vCPUs (Intel Xeon).", "HSE06 single point with band energies (10 atoms, 3×3×3 k-mesh, bands at 4 k-points): 29 s on 16 vCPUs (Intel Xeon).", "r²SCAN+SOC single point with band energies (10 atoms, 24 k-points, with a search for the band edges over many further k-points): 2.2 min on 16 vCPUs (Intel Xeon).", "r²SCAN+SOC single point with independent-particle optics (10 atoms, 45 k-points, 1,215-point k-mesh for the optics, 150 empty bands): 27 min on 16 vCPUs (AMD EPYC).", "r²SCAN single point with independent-particle optics (10 atoms, 45 k-points, 1,215-point k-mesh for the optics, 75 empty bands): 1.8 min on 16 vCPUs (Intel Xeon).", "r²SCAN single point with independent-particle optics (10 atoms, 45 k-points, 75 empty bands, k·p interpolation between the k-points): 3.5 min on 4 vCPUs (Intel Xeon).", "Together these used 8.6 vCPU-hours."]}}